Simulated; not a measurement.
{"formula": "KLuW2O8", "space_group": "C2/c", "property": "the elastic constants, and the bulk, shear and Young's moduli, in a hybrid", "method": {"name": "small strains in a hybrid, starting from the crystal as relaxed in B3LYP", "program": "dft", "run_in": "B3LYP", "as_run": ["The DFT code strained the relaxed crystal in B3LYP. Its stresses are corrected for a coarse k-mesh by runs of r²SCAN."], "by_quantity": ["elastic constant C₁₁, elastic constant C₁₂, elastic constant C₁₃, elastic constant C₃₃, elastic constant C₄₄, elastic constant C₆₆: B3LYP; from a calculation that gave no moduli"], "in_general": "The crystal is strained slightly along each independent direction, in the hybrid that relaxed it and its own magnetic order. Each cell's atoms are relaxed on a coarse k-mesh, and r²SCAN's change of stress on a fine one corrects for that, except in a magnetic or correlated insulator, or where a strain nearly closes r²SCAN's gap. The moduli are Hill's means at 0 K. The DFT code relaxes the crystal and each strained cell's atoms, and gives the stresses. Our own scripts combine them and fit the constants."}, "notes": ["The DFT code strained the relaxed crystal in B3LYP. Its stresses are corrected for a coarse k-mesh by runs of r²SCAN."], "values": {"bulk_modulus_in_GPa": null, "shear_modulus_in_GPa": null, "Young's_modulus_in_GPa": null}, "structure": {"cell": {"a": 10.909, "b": 10.373, "c": 7.589, "beta": 131.45}, "sites": [["K", "4e", 0, 0.2047, 0.25], ["Lu", "4e", 0, 0.7752, 0.25], ["W", "8f", 0.197, 0.4974, 0.2338], ["O", "8f", 0.0177, 0.3911, 0.9613], ["O", "8f", 0.1353, 0.0924, 0.6959], ["O", "8f", 0.1915, 0.426, 0.4426], ["O", "8f", 0.2108, 0.1504, 0.1175]], "relaxed_in": "B3LYP", "starting_structure": "a measured one from the Crystallography Open Database"}, "notes_on_the_results": {"notes": ["Elastic constants in GPa (atoms relaxed under strains of about 1%, x along a and y in the plane of a and b): C₁₁ = 112, C₁₂ = 40.9, C₁₃ = 62.1, C₂₂ = 166, C₂₃ = 75.1, C₃₃ = 163, C₄₄ = 56.5, C₅₅ = 56.0, C₆₆ = −2.1, C₁₅ = −4.9, C₂₅ = 4.8, C₃₅ = 20.6, C₄₆ = −15.4.", "The crystal is mechanically unstable, and has no moduli: a strain in the proportions ε₄ = 0.2, ε₆ = 1 lowers its energy."], "on_the_method": {"caveats": ["The crystal is mechanically unstable, and has no moduli: a strain in the proportions ε₄ = 0.2, ε₆ = 1 lowers its energy."]}}, "run_times": {"this_calculation": ["r²SCAN relaxation in a fixed cell for the elastic constants, 9 runs (24 atoms, 60 k-points): from 17 s to 30 s (both of those: 6 steps) on 16 vCPUs, summing to 3.4 min.", "B3LYP relaxation in a fixed cell for the elastic constants, 8 runs (24 atoms, 2×2×2 k-mesh): from 17 s to 53 s (both of those: 5 steps) on 16 vCPUs, summing to 3.7 min.", "r²SCAN single point for the elastic constants, 12 runs (24 atoms): from 6 s (2×2×2 k-mesh) to 15 s (60 k-points) on 4 vCPUs (AMD EPYC), summing to 1.9 min.", "r²SCAN single point for the elastic constants, 4 runs (24 atoms, 60 k-points): 6 to 17 s each on 16 vCPUs, summing to 41 s.", "Together these used 2.2 vCPU-hours."]}}